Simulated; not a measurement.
{"formula": "SrAuIn2", "space_group": "Cmcm", "property": "relaxed structure and formation energy", "method": {"name": "r²SCAN", "program": "our DFT code", "known_error": "On alloys and other crystals with few anions or none in our tests, it missed measured formation enthalpies by 0.05 eV per atom and volumes by 1.5% on average. Its competing phases and elements may have used any of our builds. Put on one zero, their energies agreed within 0.13 meV per atom in nine of ten, but about one magnetic run in fifty ended in another state."}, "notes": ["A learned potential took the relaxation's first steps, and DFT finished it. No distortion of lower symmetry was looked for, except any that an order of spins or orbitals brings, so the crystal may be unstable against one.", "The values with spin–orbit coupling rest on a further run, with no atom moved. All the others leave it out. In our tests on six compounds, our DFT code and VASP differed by 0.01 eV per atom on average in the coupling's effect on the formation energy.", "The hull is built from a list of measured and predicted phases of these elements, in the same method. Most of those were relaxed by a learned potential and then loosely by DFT, which in a few left the potential's cell as it was.", "In our tests the cohesive energies of 22 transition metals missed by 0.4 eV per atom on average, and a compound carries its elements' errors in proportion.", "The states at the Fermi level are averaged over about 0.1 eV.", "The formation energy is relative to fcc Sr (ferromagnetic in r²SCAN, unlike the real metal; the moments lower that metal by about 8 meV per Sr atom), fcc Au and tetragonal In.", "Our list of phases has no other structure of this formula, so none was compared."], "structure": {"cell": {"a": 4.692, "b": 11.303, "c": 7.696}, "sites": [["Sr", "4c", 0, 0.0724, 0.25], ["Au", "4c", 0, 0.7875, 0.25], ["In", "8f", 0, 0.3599, 0.0536]], "relaxed_in": "r²SCAN", "before_relaxation": {"source": "a calculated one from the Alexandria database", "space_group": "Cmcm", "cell": {"a": 4.754, "b": 11.352, "c": 7.764}, "sites": [["Sr", "4c", 0, 0.0741, 0.25], ["Au", "4c", 0, 0.7884, 0.25], ["In", "8f", 0, 0.3614, 0.0526]]}}, "values": {"formation_energy_eV_per_atom": -0.636, "energy_above_hull_meV_per_atom": 5, "cohesive_energy_eV_per_atom": 3.14, "band_gap_eV": 0.0, "states_at_fermi_level_per_eV_per_atom": 0.31, "unenhanced_sommerfeld_coefficient_mJ_per_K2_per_mol_of_atoms": 0.73, "density_g_per_cm3": 8.37, "volume_Å3_per_atom": 25.51, "magnetic_order": "none", "formation_energy_with_spin_orbit_eV_per_atom": -0.649, "band_gap_with_spin_orbit_eV": 0.0, "states_at_fermi_level_with_spin_orbit_per_eV_per_atom": 0.32, "dimensions_of_bonding": 3, "is_polar": false, "nearest_neighbours_Å": {"Au–In": 2.87, "Sr–Au": 3.22}, "neighbours": {"Sr": "3 Au (1 at 3.22 and 2 at 3.38 Å) and 10 In (4 at 3.40, 2 at 3.58 and 4 at 3.68 Å)", "Au": "6 In (2 at 2.87 and 4 at 2.91 Å) and 3 Sr (1 at 3.22 and 2 at 3.38 Å)", "In": "3 Au (1 at 2.87 and 2 at 2.91 Å), 4 In (1 at 3.02, 1 at 3.27 and 2 at 3.52 Å) and 5 Sr (2 at 3.40, 1 at 3.58 and 2 at 3.68 Å)"}, "lowest_mixture_of_other_formulas": [{"formula": "Sr2Au3In4", "space_group": "P-62m", "share_of_atoms": 0.75, "formation_energy_eV_per_atom": -0.649, "structure_is_from": "the Materials Project"}, {"formula": "SrIn2", "space_group": "P6_3/mmc", "share_of_atoms": 0.25, "formation_energy_eV_per_atom": -0.621, "structure_is_from": "the Materials Project"}], "energy_above_that_mixture_meV_per_atom": 5}, "notes_on_the_results": {"notes": ["The relaxed crystal is itself among the listed phases, one built by analogy with a form of CaAuIn₂.", "No moments survive from a start with parallel spins."]}, "run_times": {"relaxation_and_ground_state": ["The learned potential PET-MAD, first guess at the structure, which DFT may not use (8 atoms): 15 s on 4 vCPUs (AMD EPYC).", "Our DFT code, r²SCAN single point, 4 runs (8 atoms): from 10 s (162 k-points, light settings) to 23 s (540 k-points) on 4 vCPUs (AMD EPYC), summing to 60 s.", "Our DFT code, r²SCAN relaxation, 2 runs (8 atoms): 12 s (192 k-points, 6 steps) and 21 s (540 k-points, 5 steps) on 16 vCPUs (AMD EPYC).", "Our DFT code, r²SCAN single point with band energies (8 atoms, 240 k-points, bands at 172 k-points): 18 s on 16 vCPUs (AMD EPYC).", "Our DFT code, r²SCAN single point with density of states (8 atoms, 108 k-points, 864-point k-mesh for the density of states): 10 s on 16 vCPUs (AMD EPYC).", "Our DFT code, r²SCAN+SOC single point with density of states (8 atoms, 108 k-points, 864-point k-mesh for the density of states): 32 s on 16 vCPUs (AMD EPYC).", "Together these used 30 vCPU-minutes."]}}